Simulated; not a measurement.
{"formula": "CoSiC4O4F3", "space_group": "Cmce", "property": "electric field gradients and quadrupole couplings", "method": {"name": "r²SCAN+U+rVV10 (U = 2.3 eV on Co)", "program": "dft", "known_error": "In our tests on 74 crystals, none a known magnet or with a U, 83 quadrupole couplings lay typically 10% from the measured ones, but small ones can be far off, and in four salts with nearly degenerate d orbitals Fe's Mössbauer splittings were mostly 1.6 to 3 times too large."}, "notes": ["The gradients are for atoms at rest. Vzz is the tensor's principal value of largest size. A coupling is the size of eQVzz/h, for the isotope's tabulated quadrupole moment Q (Stone, IAEA, INDC(NDS)-0833, 2021). A site's number counts its element's sites in the structure's order.", "The remaining notes are on the crystal's structure and ground state.", "In a compound of low-spin Fe, Co or Ni without moments, the gap in r²SCAN+U+rVV10 can be too wide as well as too narrow."], "values": {"sites": {"Co": {"Vzz_1e21_V_per_m2": 11.4, "asymmetry": 0.0, "Vzz_axis": "towards a neighbouring C", "isotope": "59Co", "quadrupole_coupling_size_MHz": 116, "highest_NQR_line_MHz": 24.8}, "Si": {"Vzz_1e21_V_per_m2": -3.35, "asymmetry": 0.07}, "C1": {"Vzz_1e21_V_per_m2": -6.75, "asymmetry": 0.13}, "C2": {"Vzz_1e21_V_per_m2": -7.1, "asymmetry": 0.01}, "C3": {"Vzz_1e21_V_per_m2": -6.8, "asymmetry": 0.11}, "O1": {"Vzz_1e21_V_per_m2": -2.92, "asymmetry": 0.13, "isotope": "17O", "quadrupole_coupling_size_MHz": 1.81, "highest_NQR_line_MHz": 0.541}, "O2": {"Vzz_1e21_V_per_m2": -2.34, "asymmetry": 0.59, "isotope": "17O", "quadrupole_coupling_size_MHz": 1.45, "highest_NQR_line_MHz": 0.41}, "O3": {"Vzz_1e21_V_per_m2": -2.53, "asymmetry": 0.65, "isotope": "17O", "quadrupole_coupling_size_MHz": 1.57, "highest_NQR_line_MHz": 0.439}, "F1": {"Vzz_1e21_V_per_m2": 10.3, "asymmetry": 0.07}, "F2": {"Vzz_1e21_V_per_m2": 10.3, "asymmetry": 0.08}}}, "structure": {"cell": {"a": 7.898, "b": 10.98, "c": 17.784}, "sites": [["Co", "8f", 0, 0.1674, 0.1318], ["Si", "8f", 0, 0.0344, 0.859], ["C", "8f", 0, 0.1629, 0.2314], ["C", "8f", 0, 0.1699, 0.6242], ["C", "16g", 0.1893, 0.1458, 0.0795], ["O", "8f", 0, 0.0672, 0.6183], ["O", "8f", 0, 0.1613, 0.2956], ["O", "16g", 0.1924, 0.134, 0.4565], ["F", "8f", 0, 0.1028, 0.9378], ["F", "16g", 0.159, 0.0886, 0.8159]], "relaxed_in": "r²SCAN+U+rVV10 (U = 2.3 eV on Co)", "starting_structure": "a measured one from the Crystallography Open Database"}, "ground_state": {"method": "r²SCAN+U+rVV10", "program": "dft", "energy_above_hull_meV_per_atom": 457, "magnetic_order": "none"}, "notes_on_the_results": {"notes": ["Among the atoms of Co, Vzz lies along 2 different directions.", "By Löwdin's projections, Co's d orbitals hold 7.87 electrons, and dxy + dx²−y² − (dxz + dyz)/2 − dz² is +0.29, with z along the axis of Vzz. These counts move charge from anions to cations, so they compare only between sites with like neighbours, and to about 0.03 electron. A positive imbalance makes Vzz more positive, but uneven p orbitals, which aren't counted, often outweigh it.", "The remaining notes are on the crystal's structure and ground state.", "Its volume ends 12% smaller than in the measured structure from which it began. The calculation leaves out thermal and zero-point expansion."]}, "run_times": {"this_property": ["r²SCAN+U+rVV10 single point with electric field gradients (52 atoms, 64 k-points): 98 s on 16 vCPUs (Intel Xeon).", "r²SCAN+U+rVV10 single point (52 atoms, 64 k-points): 83 s on 16 vCPUs (Intel Xeon).", "Together these used 48 vCPU-minutes."]}}